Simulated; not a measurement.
{"formula": "YIn2IO8", "space_group": "Cmmm", "property": "effective masses", "method": {"name": "r²SCAN without spin–orbit coupling or phonons, as the bare bands' conductivity masses, averaged over each edge's carriers at 300 K", "program": "The DFT code and BoltzTraP2 26.3.1"}, "notes": ["A carrier's mass is the harmonic mean over directions.", "The distance to the next band is the least at one k-point, among the states within 0.1 eV of the edge.", "Values are capped at 50 mₑ. A heavier mass is only rough, and the interpolation's noise can make it far too light.", "Coordinates of k are in the reciprocal axes of the conventional cell.", "The remaining notes are on the crystal's structure and ground state.", "The gap of an oxide of Zn, Cd, In or tetravalent Sn in r²SCAN is often half the real one."], "caution": "Some of these results are doubtful; see the notes after them.", "values": {"electron_mass_mₑ": 0.34, "electron_masses_by_direction_mₑ": {"along a": 0.32, "along c": 0.34, "along b": 0.37}, "electron_density_of_states_mass_mₑ": 0.33, "effective_density_of_conduction_states_at_300_K_per_cm3": 4.8e+18, "conduction_bottom_at": "Γ", "distance_to_the_next_conduction_band_eV": 3.86, "hole_mass_mₑ": 0.88, "hole_masses_by_direction_mₑ": {"along a": 0.3, "along c": 14, "along b": "over 50"}, "hole_density_of_states_mass_mₑ": 5.8, "effective_density_of_valence_states_at_300_K_per_cm3": 3.5e+20, "valence_top_at": "zone-boundary point k = (0, 0, 0.5)", "distance_to_the_next_valence_band_eV": 0.57}, "structure": {"cell": {"a": 6.83, "b": 6.9, "c": 6.655}, "sites": [["Y", "2a", 0, 0, 0], ["In", "4l", 0, 0.5, 0.2492], ["I", "2d", 0, 0, 0.5], ["O", "4g", 0.3118, 0, 0], ["O", "4h", 0.2811, 0, 0.5], ["O", "8n", 0, 0.1837, 0.2922]], "relaxed_in": "r²SCAN", "starting_structure": "a calculated one from the Alexandria database"}, "ground_state": {"method": "r²SCAN", "program": "dft", "energy_above_hull_meV_per_atom": 63, "magnetic_order": "none"}, "notes_on_the_results": {"notes": ["Holes, whose edge lies at the zone-boundary point k = (0, 0, 0.5): 0.30 mₑ along a, 14.5 along c and 270 along b, with a harmonic mean of 0.88. Their density-of-states mass, with all bands and valleys, is 5.84 mₑ. At the edge's own wavevector, the next band lies 0.97 eV lower. Among the states within 0.1 eV of the edge, that vertical distance falls to about 0.57 eV.", "The gap of these bands, 0.83 eV, is well under HSE06's with spin–orbit coupling, 1.81, so their edges may be other states than the real ones, or have other shapes."], "on_the_method": {"known_error": "These bands' gap is far from HSE06's, which our tests don't cover, and a light band's mass can then be off by a factor of two or more."}}, "run_times": {"this_property": ["r²SCAN single point with band energies (12 atoms, 150 k-points, bands at 75 k-points): 19 s on 4 vCPUs (Intel Xeon).", "r²SCAN single point with band energies, 5 runs (12 atoms, 150 k-points): from 7 s (bands at 320 k-points) to 13 s (bands at 253 k-points) on 16 vCPUs (Intel Xeon), summing to 51 s.", "BoltzTraP2, band interpolation and Boltzmann transport (12 atoms, 2 bands, 802 irreducible k-points): 28 s on 4 vCPUs (AMD EPYC).", "Together these used 17 vCPU-minutes."]}}